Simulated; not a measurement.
{"formula": "LaFeO3", "space_group": "Pnma", "property": "relaxed structure and ground state", "method": {"name": "B3LYP", "program": "dft", "in_general": "The crystal is relaxed with density functional theory in a plane-wave PAW code, using B3LYP, a hybrid functional that was fitted to molecules, with a fifth of exact exchange, with spin. DFT starts from a learned potential's guess (PET-MAD or PET-OMat) where that lies near the starting structure, and from the starting structure too where the guess goes far. A few collinear magnetic orders are tried wherever a moment survives, and the relaxation keeps the starting symmetry unless such an order lowers it. All this is at 0 K, for perfectly ordered crystals, without zero-point energy, spin–orbit coupling, a Hubbard U or long-range dispersion forces. Here r²SCAN relaxes each crystal first and searches its magnetic orders. B3LYP then relaxes it again on a coarser k-mesh, and its energy is corrected to the usual mesh by the change that r²SCAN shows between the two. In HSE06, where we tested it, that leaves an error of about 2 meV per atom in an insulator, and up to 20 in a metal. Where both functionals give a crystal no moments and a gap of over 0.15 eV, and r²SCAN shows that the coarser mesh displaces its structure, that is corrected in the same way."}, "structure": {"cell": {"a": 5.662, "b": 7.922, "c": 5.583}, "sites": [["La", "4c", 0.04, 0.25, 0.4916], ["Fe", "4a", 0, 0, 0], ["O", "4c", 0.4798, 0.25, 0.5796], ["O", "8d", 0.2116, 0.5425, 0.7126]], "relaxed_in": "B3LYP", "starting_structure": "a measured one from the Crystallography Open Database", "before_relaxation": {"space_group": "Pnma", "cell": {"a": 5.565, "b": 7.852, "c": 5.555}, "sites": [["La", "4c", 0.0289, 0.25, 0.4933], ["Fe", "4a", 0, 0, 0], ["O", "4c", 0.486, 0.25, 0.5741], ["O", "8d", 0.2173, 0.5394, 0.7182]]}}, "values": {"volume_Å3_per_atom": 12.52, "density_g_per_cm3": 6.44, "formation_energy_eV_per_atom": -2.822, "band_gap_eV": 3.57, "least_direct_gap_eV": 3.57, "magnetic_order": "antiferromagnetic", "net_spin_moment_μB_per_formula_unit": 0.0, "largest_atomic_spin_moment_μB": 3.92}, "measured": ["Measured at 275 K: a = 5.565 Å, b = 7.852 Å and c = 5.555 Å (Dixon et al., Journal of Solid State Chemistry, 2015; COD 1561805). The relaxed volume is 3.2% larger. In the measured cell, the relaxed fractional coordinates put every atom within 0.07 Å of its measured place."], "notes_on_the_results": {"notes": ["Relaxed LaFeO₃: space group Pnma, 20 atoms in the primitive cell, 12.52 Å³ per atom, 6.44 g/cm³", "Neighbours: La has 8 O at 2.42 to 2.80 Å [2 more O at 3.21 Å]. Fe has 6 O (4 at 2.03 and 2 at 2.05 Å) [FeO₆ octahedron]. O1 has 2 Fe at 2.03 Å (154° apart) and 2 La at 2.42 and 2.54 Å. O2 has 2 Fe at 2.03 and 2.05 Å (154° apart) and 3 La (1 at 2.46, 1 at 2.67 and 1 at 2.80 Å). The shortest La–Fe distance is 3.27 Å, La–La 3.91 Å and Fe–Fe 3.96 Å.", "Formation energy: −2.822 eV per atom, from double hcp La (space group P6_3/mmc), ferromagnetic bcc Fe (space group Im-3m) and O₂ molecules.", "Magnetism: antiferromagnetic, with no net moment. Spins are opposed in all of the Fe–Fe pairs at 3.97 Å and in none at 5.58 Å. The spins form alternating (110) layers, 2.3 Å apart. The pairs that O bridges at over 140° are Fe–O–Fe at 3.97 Å (154°), all opposed. The moments within atomic spheres, whose radii are about 0.4 of each atom's shortest bond and so grow with it, are Fe ±3.92 μB. r²SCAN searched the magnetic orders from 18 collinear starts, and its best with opposed spins was then relaxed in B3LYP, as were parallel spins. In B3LYP it lies 230 meV per Fe below them. In r²SCAN itself, the best order with opposed spins lies 311 meV per Fe below parallel spins. The parallel state has little or no gap there.", "r²SCAN had relaxed the crystal to 12.14 Å³ per atom.", "Band gap (B3LYP): 3.57 eV, direct, at the zone-boundary point k = (0, 0.5, 0.5). On this structure r²SCAN's gap is 1.77 eV, and direct. Here k is in the reciprocal axes of the conventional cell."]}, "run_times": {"this_calculation": ["r²SCAN single point, 7 runs (20 atoms): from 13 s (90 k-points, light settings) to 20 s (24 k-points, spin-polarised) on 4 vCPUs, summing to 1.9 min.", "r²SCAN single point, 21 runs (spin-polarised): from 6 s (20 atoms, 90 k-points, light settings) to 29 s (40 atoms, 45 k-points, light settings) on 16 vCPUs, summing to 4.8 min.", "r²SCAN single point (40 atoms, 48 k-points, spin-polarised, light settings): 4 s on one H100 GPU.", "r²SCAN relaxation (20 atoms, 150 k-points, spin-polarised, 5 steps): 12 s on 16 vCPUs (AMD EPYC).", "r²SCAN relaxation (20 atoms, 36 k-points, spin-polarised, 6 steps): 23 s on 4 vCPUs (AMD EPYC 9R45).", "B3LYP single point, 2 runs (20 atoms, 24 k-points, spin-polarised): 39 to 53 s each on 16 vCPUs (Intel Xeon).", "PBEsol+U single point, 3 runs (20 atoms, 18 k-points, spin-polarised): 10 to 26 s each on 4 vCPUs, summing to 47 s.", "B3LYP single point, 2 runs (20 atoms, 24 k-points, spin-polarised): 2.6 to 3.0 min each on 16 vCPUs (AMD EPYC).", "PBEsol+U search for the lowest filling of the orbitals (20 atoms, 18 k-points, spin-polarised, light settings): 28 s on 4 vCPUs (Intel Xeon 6975P-C).", "B3LYP relaxation, 2 runs (20 atoms, 24 k-points, spin-polarised, 6 steps): 75 s to 2.5 min each on 16 vCPUs.", "r²SCAN single point with band energies, 3 runs (20 atoms, 150 k-points, spin-polarised): from 12 s (bands at 19 k-points) to 17 s (bands at 92 k-points) on 16 vCPUs (AMD EPYC), summing to 44 s.", "B3LYP single point with band energies (20 atoms, 36 k-points, bands at 4 k-points, spin-polarised): 1.7 min on 16 vCPUs (Intel Xeon).", "Together these used 5.1 vCPU-hours and 4 s of an H100."]}}